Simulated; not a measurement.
{"formula": "NbP4S10Cl5", "space_group": "P-1", "property": "Bader charges", "method": {"name": "r²SCAN+rVV10, with Bader's analysis of the density", "program": "our DFT code", "known_error": "In our tests on over 100 crystals, our DFT code's and VASP's mean charges of an element differed by 0.01 e in the median, and by about 0.3 e at most, in perchlorates, where our DFT code's match a calculation with all the electrons."}, "notes": ["Sites are numbered by element in the order of the structure's list, and are given only where an element's atoms differ by 0.05 e or more.", "A Bader charge is not an oxidation state: in a salt it's usually smaller, and in an alloy it also counts how the atoms share the space.", "Our own script averages the atoms' charges, and gives any maximum of the density on a bond between two like atoms of a non-metal or metalloid to those atoms."], "caution": "The crystal's structure or ground state is in some doubt; see the notes after the results.", "structure": {"cell": {"a": 9.532, "b": 10.846, "c": 11.414, "alpha": 71.39, "beta": 68.24, "gamma": 67.61}, "sites": [["Nb", "2i", 0.0467, 0.1334, 0.336], ["P", "2i", 0.0097, 0.3285, 0.7597], ["P", "2i", 0.3026, 0.0422, 0.8416], ["P", "2i", 0.3073, 0.3572, 0.8432], ["P", "2i", 0.3896, 0.2695, 0.5565], ["S", "2i", 0.0611, 0.1208, 0.8506], ["S", "2i", 0.0652, 0.4358, 0.8531], ["S", "2i", 0.1477, 0.3492, 0.5658], ["S", "2i", 0.2103, 0.5984, 0.2312], ["S", "2i", 0.349, 0.854, 0.9267], ["S", "2i", 0.3563, 0.15, 0.9352], ["S", "2i", 0.3548, 0.4549, 0.9299], ["S", "2i", 0.4402, 0.0619, 0.6476], ["S", "2i", 0.4453, 0.3765, 0.6495], ["S", "2i", 0.5119, 0.2886, 0.379], ["Cl", "2i", 0.0739, 0.7852, 0.8228], ["Cl", "2i", 0.1363, 0.7076, 0.5429], ["Cl", "2i", 0.1416, 0.013, 0.5379], ["Cl", "2i", 0.2173, 0.9408, 0.2561], ["Cl", "2i", 0.2321, 0.2435, 0.2585]], "relaxed_in": "r²SCAN+rVV10", "starting_structure": "a calculated one from the Materials Project"}, "values": {"mean_charges_e": {"Nb": 2.41, "P": 1.67, "S": -0.66, "Cl": -0.5}, "charges_of_unlike_sites_e": {"S1": -0.54, "S2": -0.54, "S3": -0.53, "S4": -0.83, "S5": -0.83, "S6": -0.54, "S7": -0.84, "S8": -0.54, "S9": -0.53, "S10": -0.84, "Cl1": -0.46, "Cl2": -0.5, "Cl3": -0.6, "Cl4": -0.5, "Cl5": -0.45}, "mean_basin_volumes_Å3": {"Nb": 11.0, "P": 10.4, "S": 29.8, "Cl": 29.0}}, "ground_state": {"method": "r²SCAN+rVV10", "program": "our DFT code", "energy_above_hull_meV_per_atom": 0, "magnetic_order": "none"}, "notes_on_the_results": {"notes": ["The remaining notes are on the crystal's structure and ground state.", "In our tests on crystals of molecules, so narrow a gap in r²SCAN+rVV10 was typically 25 to 40% narrower than HSE06's."]}, "run_times": {"this_property": ["Our DFT code, r²SCAN+rVV10 single point with Bader charges (40 atoms, 48 k-points): 51 s on 16 vCPUs (AMD EPYC)."]}}